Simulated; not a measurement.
{"material": "amorphous Al₀.₈Si₀.₂O₁.₆ on InGaAs₂", "family": "amorphous insulators on silicon, germanium and other cubic channels", "design": {"channel": "InGaAs2", "host": "Al", "guest": "Si", "share": 0.2, "nitrogen": 0}, "what": "one periodic stack of amorphous Al₀.₈Si₀.₂O₁.₆ and InGaAs₂(001), with two interfaces", "formula": "Al52Ga24In24As40O116Si13", "method": "A stack is periodic, with two abrupt interfaces on InGaAs₂(001), and has no native oxide, interlayer, hydrogen or fixed charge. Both of the channel's faces end in Ga and In. The insulator has just enough extra anions to take the electrons of the faces' cut bonds. The channel is an unstrained, ordered cell of eight atoms, and not a random alloy. The insulator was melted and quenched between the faces by the learned potential PET-MAD, with every mass set to 25 u, under restraints that keep the channel whole, its back bonds free of anions, the anions apart and the film unpolarised. Then r²SCAN relaxed it for up to about eight steps at one k-point, with the channel's inner planes held, and lined up the two sides by the potentials at their atoms. The insulator's edges are medians over 6 cells of the glass alone, which PET-MAD quenched and r²SCAN relaxed. They are from PBE0 with 1/ε∞ of exact exchange, in one snapshot of PET-MAD's zero-point and 300 K vibrations. The channel's edges are HSE06's at r²SCAN's lattice, with the valence edge raised as spin–orbit coupling raises r²SCAN's. The code is our DFT code, but for the channel's lattice and spin–orbit shift and the glass's ε∞, which are VASP's.", "check_against_measurements": {"summary": "This method failed its check, against internal photoemission from one group on 12 channels and photoemission from seven groups on silicon. Between channels, a change in the insulator's conduction edge over the channel's valence edge was 0.68 eV off (root mean square), where 0.5 was allowed and predicting no change gives 0.70. A change of insulator was 0.69 eV off for electrons, against 0.64, and 0.87 for holes, against 0.92. Without silica, both were about twice as far off as predicting no change. Against internal photoemission, the conduction edges of insulators other than silica lay 0.5 eV too low on silicon, on average, and 0.5 eV too high on germanium. Barriers for holes were 0.7 eV too high on average, and Al₂O₃'s and HfO₂'s on silicon 0.9 to 2.3 eV too high. Nine of the alloy channels weren't compared, SiGe among them. The channel's gap, which the barrier for electrons subtracts, is unchecked, as are the density, the permittivity and the bonds.", "properties": {}}, "caveats": ["The potential feels no long-range field, and it sets where the ions near the interface end up, and so the interface's dipole. Melting eight pairs again in r²SCAN moved their mean barriers by up to 0.7 eV, and the standard errors leave that out.", "A stack has a gap if r²SCAN gives it over 0.3 eV at its one k-point. The others are averaged in, and the mean is unsound if they are the majority.", "By our own rule, a cell is partly crystallised if its cations' strongest Bragg peak is over half a perfect crystal's. Glassy ones have 0.15 to 0.4 of it, and some lie between.", "The hybrid's gaps of these glasses can miss those of real films by about 2 eV either way. Silica's is 9.9 eV against a measured 8.9 (Afanas'ev and Stesmans, 2000)."], "against_photoemission": "This very pair wasn't compared. In the check's Al₂O₃ on InGaAs₂, the insulator's conduction edge over the channel's valence edge is 0.27 eV below one group's measured value, and the barrier for holes is 1.33 eV above what follows from that group's gap of the insulator. This design may miss by another amount.", "this_stack": {"electron_barrier_ev": 4.165, "hole_barrier_ev": 2.85, "r2scan_gap_at_one_k_point_ev": 1.181}, "mean_of_all_stacks": {"electron_barrier_ev": 3.652, "hole_barrier_ev": 3.361, "percent_with_a_gap": 100.0}, "partly_crystallised": false, "strongest_bragg_peak_of_the_cations": 0.154, "mean_atom_of_the_channel_faces": {"bonds_to_insulator_anions": 2.125, "bonds_to_insulator_cations": 0.312, "bonds_along_the_face": 0.0, "share_with_under_four_bonds": 0.125}, "largest_force_left_ev_angstrom": 0.03, "quench_ps": 13.8, "structure_from_learned_potential": {"lattice_angstrom": [[11.782, 0.0, 0.0], [0.0, 11.782, 0.0], [0.0, 0.0, 33.257]], "sites_fractional": [["Ga", 0.0231, 0.0088, 0.4422], ["In", 0.2286, 0.2406, 0.4435], ["Ga", 0.0272, 0.5314, 0.4427], ["In", 0.2415, 0.7219, 0.4396], ["Ga", 0.5189, 0.0507, 0.4443], ["In", 0.7584, 0.2431, 0.4308], ["Ga", 0.5614, 0.5172, 0.4389], ["In", 0.786, 0.7772, 0.4542], ["As", 0.117, 0.3829, 0.3994], ["As", 0.3807, 0.1327, 0.396], ["As", 0.1295, 0.8765, 0.3992], ["As", 0.4085, 0.6258, 0.4022], ["As", 0.6319, 0.3796, 0.3893], ["As", 0.9036, 0.1206, 0.3958], ["As", 0.6258, 0.8894, 0.4099], ["As", 0.8947, 0.6443, 0.4017], ["Ga", 0.0073, 0.2575, 0.3531], ["In", 0.2563, 0.0028, 0.3528], ["Ga", 0.0076, 0.7562, 0.3542], ["In", 0.26, 0.5051, 0.3557], ["Ga", 0.5012, 0.2528, 0.3527], ["In", 0.7502, 0.9998, 0.3556], ["Ga", 0.5076, 0.7594, 0.3571], ["In", 0.7655, 0.5165, 0.353], ["As", 0.1151, 0.125, 0.31], ["As", 0.385, 0.375, 0.31], ["As", 0.1151, 0.625, 0.31], ["As", 0.385, 0.875, 0.31], ["As", 0.6151, 0.125, 0.31], ["As", 0.885, 0.375, 0.31], ["As", 0.6151, 0.625, 0.31], ["As", 0.885, 0.875, 0.31], ["Ga", 0.0, 0.0, 0.2657], ["In", 0.25, 0.25, 0.2657], ["Ga", 0.0, 0.5, 0.2657], ["In", 0.25, 0.75, 0.2657], ["Ga", 0.5, 0.0, 0.2657], ["In", 0.75, 0.25, 0.2657], ["Ga", 0.5, 0.5, 0.2657], ["In", 0.75, 0.75, 0.2657], ["As", 0.1151, 0.375, 0.2214], ["As", 0.385, 0.125, 0.2214], ["As", 0.1151, 0.875, 0.2214], ["As", 0.385, 0.625, 0.2214], ["As", 0.6151, 0.375, 0.2214], ["As", 0.885, 0.125, 0.2214], ["As", 0.6151, 0.875, 0.2214], ["As", 0.885, 0.625, 0.2214], ["Ga", 0.0, 0.25, 0.1771], ["In", 0.25, 0.0, 0.1771], ["Ga", 0.0, 0.75, 0.1771], ["In", 0.25, 0.5, 0.1771], ["Ga", 0.5, 0.25, 0.1771], ["In", 0.75, 0.0, 0.1771], ["Ga", 0.5, 0.75, 0.1771], ["In", 0.75, 0.5, 0.1771], ["As", 0.1151, 0.125, 0.1328], ["As", 0.385, 0.375, 0.1328], ["As", 0.1151, 0.625, 0.1328], ["As", 0.385, 0.875, 0.1328], ["As", 0.6151, 0.125, 0.1328], ["As", 0.885, 0.375, 0.1328], ["As", 0.6151, 0.625, 0.1328], ["As", 0.885, 0.875, 0.1328], ["Ga", 0.9929, 0.0117, 0.0886], ["In", 0.2365, 0.2633, 0.0868], ["Ga", 0.9968, 0.5036, 0.09], ["In", 0.2434, 0.7562, 0.0898], ["Ga", 0.5001, 0.0012, 0.0893], ["In", 0.7542, 0.2461, 0.0894], ["Ga", 0.4861, 0.5139, 0.0892], ["In", 0.7304, 0.7699, 0.089], ["As", 0.1144, 0.4074, 0.0416], ["As", 0.3742, 0.1177, 0.0474], ["As", 0.1223, 0.899, 0.0499], ["As", 0.3611, 0.6316, 0.0401], ["As", 0.63, 0.4015, 0.0521], ["As", 0.8758, 0.1314, 0.0384], ["As", 0.6097, 0.8943, 0.0382], ["As", 0.8738, 0.641, 0.0507], ["Ga", 0.9756, 0.2934, 0.0044], ["In", 0.2513, 0.004, 0.991], ["Ga", 0.9873, 0.7781, 0.0157], ["In", 0.1898, 0.5865, 0.9838], ["Ga", 0.4921, 0.2737, 0.0275], ["In", 0.7707, 0.9897, 0.9832], ["Ga", 0.4583, 0.7803, 0.0024], ["In", 0.748, 0.5285, 0.001], ["O", 0.2487, 0.3884, 0.6993], ["O", 0.4644, 0.0366, 0.5034], ["Al", 0.8307, 0.4105, 0.5143], ["O", 0.0848, 0.814, 0.8285], ["Al", 0.7722, 0.207, 0.8975], ["Al", 0.5566, 0.3695, 0.8634], ["O", 0.867, 0.1143, 0.6963], ["O", 0.6519, 0.4758, 0.6778], ["Al", 0.8795, 0.2071, 0.5687], ["O", 0.1711, 0.2423, 0.8906], ["Al", 0.2551, 0.9173, 0.6597], ["O", 0.8226, 0.4136, 0.6117], ["O", 0.1785, 0.0165, 0.778], ["Al", 0.5841, 0.2967, 0.4882], ["O", 0.1988, 0.4035, 0.7804], ["O", 0.1337, 0.1536, 0.5837], ["O", 0.5603, 0.9603, 0.5898], ["Al", 0.696, 0.4379, 0.7236], ["Al", 0.8678, 0.2403, 0.727], ["Al", 0.3175, 0.7813, 0.9212], ["Si", 0.9411, 0.5035, 0.7052], ["Al", 0.5805, 0.0575, 0.9218], ["O", 0.4154, 0.8125, 0.5182], ["O", 0.3377, 0.9896, 0.8388], ["O", 0.6006, 0.9189, 0.9408], ["Al", 0.1761, 0.8868, 0.7497], ["Al", 0.9843, 0.9643, 0.5274], ["O", 0.0575, 0.7909, 0.7507], ["Al", 0.4516, 0.0373, 0.6159], ["O", 0.9362, 0.9265, 0.4786], ["O", 0.2951, 0.6292, 0.9263], ["O", 0.8547, 0.6542, 0.5992], ["O", 0.1198, 0.0324, 0.8543], ["O", 0.7253, 0.0952, 0.9297], ["Si", 0.5439, 0.6893, 0.6229], ["Si", 0.4298, 0.6933, 0.543], ["Si", 0.397, 0.2609, 0.9494], ["Al", 0.2863, 0.486, 0.9098], ["Al", 0.3923, 0.3185, 0.709], ["O", 0.3608, 0.9847, 0.5781], ["O", 0.5167, 0.2351, 0.5326], ["Al", 0.9496, 0.1055, 0.6526], ["Al", 0.1631, 0.1213, 0.7136], ["Al", 0.2432, 0.5243, 0.5772], ["O", 0.7508, 0.5131, 0.5393], ["O", 0.2848, 0.2354, 0.6359], ["Al", 0.1584, 0.2869, 0.9418], ["O", 0.2487, 0.1929, 0.818], ["O", 0.6536, 0.5224, 0.7679], ["Al", 0.9222, 0.5136, 0.8545], ["Al", 0.0335, 0.8733, 0.947], ["O", 0.0977, 0.1439, 0.6636], ["Al", 0.7728, 0.9895, 0.7005], ["Al", 0.0326, 0.881, 0.6123], ["O", 0.1834, 0.4391, 0.9449], ["O", 0.5377, 0.6291, 0.5256], ["Al", 0.7629, 0.5327, 0.5939], ["O", 0.9635, 0.4611, 0.4903], ["O", 0.7399, 0.3259, 0.487], ["O", 0.284, 0.1432, 0.5354], ["O", 0.1172, 0.115, 0.4669], ["O", 0.9919, 0.8843, 0.8973], ["O", 0.104, 0.3472, 0.6298], ["Al", 0.8976, 0.2743, 0.8178], ["O", 0.4623, 0.6087, 0.6508], ["Al", 0.9153, 0.7583, 0.7343], ["Al", 0.116, 0.1492, 0.522], ["O", 0.4403, 0.6076, 0.7807], ["O", 0.6574, 0.245, 0.8636], ["O", 0.1245, 0.2983, 0.5088], ["Al", 0.2986, 0.2894, 0.8619], ["O", 0.2968, 0.8166, 0.7615], ["O", 0.5291, 0.7135, 0.9595], ["Al", 0.4658, 0.9197, 0.849], ["O", 0.1123, 0.4894, 0.554], ["O", 0.678, 0.6107, 0.4584], ["O", 0.7151, 0.2893, 0.7286], ["O", 0.906, 0.8723, 0.9783], ["Si", 0.4034, 0.1642, 0.5139], ["Al", 0.947, 0.6537, 0.6441], ["O", 0.9219, 0.351, 0.6934], ["O", 0.9319, 0.34, 0.5459], ["O", 0.978, 0.5105, 0.6552], ["O", 0.9045, 0.6511, 0.6962], ["O", 0.6277, 0.5863, 0.6083], ["Al", 0.4126, 0.3054, 0.6132], ["O", 0.0449, 0.7541, 0.6355], ["O", 0.6993, 0.9911, 0.6531], ["O", 0.2741, 0.2074, 0.9626], ["O", 0.382, 0.2386, 0.4746], ["O", 0.7805, 0.3229, 0.9276], ["O", 0.9565, 0.1137, 0.5356], ["O", 0.8981, 0.1935, 0.8676], ["O", 0.3764, 0.0169, 0.6597], ["Al", 0.0531, 0.1751, 0.8665], ["Al", 0.8031, 0.5485, 0.789], ["O", 0.1976, 0.6226, 0.7879], ["Al", 0.1761, 0.5056, 0.8193], ["Si", 0.2314, 0.0515, 0.8201], ["O", 0.6574, 0.7299, 0.8961], ["O", 0.6107, 0.1717, 0.4578], ["Al", 0.4618, 0.93, 0.5446], ["O", 0.2578, 0.4451, 0.8586], ["Al", 0.2471, 0.4067, 0.6457], ["Si", 0.5144, 0.4944, 0.7774], ["O", 0.1724, 0.9431, 0.6149], ["O", 0.3125, 0.3978, 0.5908], ["O", 0.8702, 0.4212, 0.8158], ["Al", 0.6936, 0.5876, 0.8909], ["Si", 0.8576, 0.4304, 0.9353], ["O", 0.4473, 0.9816, 0.7392], ["Al", 0.5475, 0.4708, 0.6431], ["O", 0.5278, 0.4276, 0.4801], ["O", 0.7745, 0.5466, 0.9378], ["Si", 0.6651, 0.9041, 0.6188], ["O", 0.4491, 0.822, 0.8933], ["O", 0.9499, 0.4544, 0.9011], ["O", 0.5418, 0.0384, 0.8715], ["O", 0.7344, 0.206, 0.5657], ["O", 0.9394, 0.9782, 0.6307], ["Al", 0.3219, 0.6769, 0.7619], ["O", 0.3167, 0.6209, 0.5481], ["O", 0.0475, 0.267, 0.8239], ["O", 0.9263, 0.2191, 0.6192], ["O", 0.6109, 0.7936, 0.6425], ["O", 0.0268, 0.2451, 0.9567], ["Al", 0.2189, 0.0254, 0.5727], ["O", 0.7789, 0.731, 0.5167], ["O", 0.4723, 0.4088, 0.7419], ["O", 0.3092, 0.7862, 0.661], ["O", 0.8936, 0.4234, 0.9834], ["O", 0.4925, 0.1754, 0.6073], ["Al", 0.1961, 0.489, 0.7335], ["Al", 0.144, 0.2643, 0.7835], ["Al", 0.619, 0.1821, 0.7406], ["O", 0.3661, 0.3514, 0.9124], ["O", 0.0535, 0.5144, 0.7315], ["O", 0.5533, 0.8928, 0.8096], ["O", 0.9003, 0.6699, 0.7805], ["Al", 0.3148, 0.6447, 0.6655], ["O", 0.1162, 0.9904, 0.9565], ["Al", 0.8415, 0.7704, 0.5643], ["Si", 0.1003, 0.8848, 0.8684], ["Si", 0.5664, 0.7939, 0.9224], ["O", 0.7905, 0.5862, 0.849], ["O", 0.8338, 0.4889, 0.738], ["Al", 0.4091, 0.0836, 0.7072], ["O", 0.5036, 0.2024, 0.7071], ["O", 0.5525, 0.3741, 0.5999], ["O", 0.6712, 0.0395, 0.7354], ["O", 0.4245, 0.3834, 0.6597], ["O", 0.1396, 0.6101, 0.4659], ["O", 0.2865, 0.6026, 0.716], ["O", 0.4858, 0.1597, 0.9404], ["Al", 0.0538, 0.698, 0.7966], ["O", 0.7497, 0.8653, 0.5848], ["O", 0.8356, 0.8702, 0.7189], ["Si", 0.0496, 0.4005, 0.5264], ["O", 0.1313, 0.9909, 0.5319], ["O", 0.8582, 0.2022, 0.777], ["O", 0.2359, 0.5551, 0.6322], ["Si", 0.1516, 0.2174, 0.626], ["O", 0.5669, 0.1356, 0.7893], ["O", 0.2998, 0.1814, 0.7191], ["O", 0.5928, 0.4815, 0.893], ["O", 0.9681, 0.8516, 0.5616], ["Al", 0.9416, 0.3674, 0.6386], ["Al", 0.6748, 0.6175, 0.5112], ["Al", 0.5624, 0.9833, 0.7695], ["O", 0.5239, 0.4257, 0.818], ["O", 0.342, 0.8502, 0.97], ["Al", 0.6026, 0.2463, 0.5793], ["O", 0.209, 0.844, 0.8946], ["O", 0.0798, 0.7319, 0.9714], ["O", 0.0773, 0.2079, 0.7424], ["O", 0.1814, 0.9697, 0.7034], ["O", 0.4691, 0.7436, 0.5871], ["Al", 0.5495, 0.1589, 0.8399], ["O", 0.0472, 0.5706, 0.8347], ["O", 0.444, 0.2555, 0.8548], ["O", 0.444, 0.3459, 0.9835]]}, "structure_after_r2scan": {"lattice_angstrom": [[11.782, 0.0, 0.0], [0.0, 11.782, 0.0], [0.0, 0.0, 33.257]], "sites_fractional": [["Ga", 0.0136, 0.9874, 0.44], ["In", 0.2175, 0.2228, 0.4451], ["Ga", 0.019, 0.5166, 0.4431], ["In", 0.2381, 0.7072, 0.4443], ["Ga", 0.5083, 0.0302, 0.4408], ["In", 0.7447, 0.2281, 0.4303], ["Ga", 0.5523, 0.4995, 0.4384], ["In", 0.7905, 0.7667, 0.4545], ["As", 0.1147, 0.3729, 0.4002], ["As", 0.3727, 0.125, 0.3947], ["As", 0.1282, 0.8598, 0.3993], ["As", 0.4037, 0.6196, 0.4029], ["As", 0.6268, 0.3686, 0.3876], ["As", 0.8982, 0.1133, 0.3963], ["As", 0.6236, 0.8734, 0.4093], ["As", 0.8911, 0.6341, 0.4013], ["Ga", 0.0027, 0.2524, 0.3536], ["In", 0.2478, 0.994, 0.3529], ["Ga", 0.0034, 0.7494, 0.3543], ["In", 0.2558, 0.5009, 0.3567], ["Ga", 0.4945, 0.2456, 0.3522], ["In", 0.7449, 0.9937, 0.3558], ["Ga", 0.5038, 0.7537, 0.3574], ["In", 0.7603, 0.5106, 0.3535], ["As", 0.1151, 0.125, 0.31], ["As", 0.385, 0.375, 0.31], ["As", 0.1151, 0.625, 0.31], ["As", 0.385, 0.875, 0.31], ["As", 0.6151, 0.125, 0.31], ["As", 0.885, 0.375, 0.31], ["As", 0.6151, 0.625, 0.31], ["As", 0.885, 0.875, 0.31], ["Ga", 0.0, 0.0, 0.2657], ["In", 0.25, 0.25, 0.2657], ["Ga", 0.0, 0.5, 0.2657], ["In", 0.25, 0.75, 0.2657], ["Ga", 0.5, 0.0, 0.2657], ["In", 0.75, 0.25, 0.2657], ["Ga", 0.5, 0.5, 0.2657], ["In", 0.75, 0.75, 0.2657], ["As", 0.1151, 0.375, 0.2214], ["As", 0.385, 0.125, 0.2214], ["As", 0.1151, 0.875, 0.2214], ["As", 0.385, 0.625, 0.2214], ["As", 0.6151, 0.375, 0.2214], ["As", 0.885, 0.125, 0.2214], ["As", 0.6151, 0.875, 0.2214], ["As", 0.885, 0.625, 0.2214], ["Ga", 0.0, 0.25, 0.1771], ["In", 0.25, 0.0, 0.1771], ["Ga", 0.0, 0.75, 0.1771], ["In", 0.25, 0.5, 0.1771], ["Ga", 0.5, 0.25, 0.1771], ["In", 0.75, 0.0, 0.1771], ["Ga", 0.5, 0.75, 0.1771], ["In", 0.75, 0.5, 0.1771], ["As", 0.1151, 0.125, 0.1328], ["As", 0.385, 0.375, 0.1328], ["As", 0.1151, 0.625, 0.1328], ["As", 0.385, 0.875, 0.1328], ["As", 0.6151, 0.125, 0.1328], ["As", 0.885, 0.375, 0.1328], ["As", 0.6151, 0.625, 0.1328], ["As", 0.885, 0.875, 0.1328], ["Ga", 0.9951, 0.0075, 0.0882], ["In", 0.2416, 0.2575, 0.0862], ["Ga", 0.9983, 0.5009, 0.0895], ["In", 0.2476, 0.7517, 0.0886], ["Ga", 0.5019, 0.9976, 0.0884], ["In", 0.7539, 0.2454, 0.0887], ["Ga", 0.487, 0.5117, 0.0886], ["In", 0.7329, 0.7655, 0.0877], ["As", 0.1128, 0.3977, 0.0407], ["As", 0.3701, 0.1049, 0.0458], ["As", 0.1226, 0.8926, 0.0483], ["As", 0.3572, 0.6165, 0.0397], ["As", 0.624, 0.3945, 0.0497], ["As", 0.8732, 0.1197, 0.0392], ["As", 0.6064, 0.8842, 0.0359], ["As", 0.8713, 0.6289, 0.0492], ["Ga", 0.9751, 0.2762, 0.0048], ["In", 0.2483, 0.9856, 0.9856], ["Ga", 0.9895, 0.764, 0.0156], ["In", 0.1841, 0.5581, 0.9814], ["Ga", 0.4901, 0.2596, 0.0258], ["In", 0.7727, 0.9737, 0.9833], ["Ga", 0.455, 0.761, 0.0001], ["In", 0.7479, 0.5135, 0.9983], ["O", 0.2343, 0.3445, 0.6961], ["O", 0.4535, 0.005, 0.5013], ["Al", 0.8182, 0.3827, 0.5129], ["O", 0.0751, 0.7722, 0.8263], ["Al", 0.7648, 0.1738, 0.8954], ["Al", 0.5429, 0.3324, 0.8612], ["O", 0.8532, 0.0735, 0.6935], ["O", 0.6355, 0.4343, 0.6778], ["Al", 0.8673, 0.1715, 0.5657], ["O", 0.1634, 0.2038, 0.8889], ["Al", 0.2425, 0.8762, 0.6572], ["O", 0.81, 0.3766, 0.6088], ["O", 0.1696, 0.9736, 0.7761], ["Al", 0.5598, 0.2737, 0.4858], ["O", 0.189, 0.3618, 0.7778], ["O", 0.12, 0.1143, 0.5808], ["O", 0.5463, 0.9188, 0.587], ["Al", 0.683, 0.3935, 0.7228], ["Al", 0.8535, 0.1983, 0.7247], ["Al", 0.3118, 0.7483, 0.9192], ["Si", 0.9271, 0.4616, 0.7033], ["Al", 0.5758, 0.0197, 0.9198], ["O", 0.3983, 0.7763, 0.5163], ["O", 0.3323, 0.9492, 0.8362], ["O", 0.5933, 0.8821, 0.9385], ["Al", 0.1631, 0.8463, 0.7469], ["Al", 0.9733, 0.93, 0.5254], ["O", 0.0444, 0.7504, 0.7486], ["Al", 0.4389, 0.9977, 0.6134], ["O", 0.924, 0.8986, 0.4756], ["O", 0.2897, 0.5952, 0.9252], ["O", 0.8447, 0.6177, 0.5984], ["O", 0.1139, 0.9916, 0.8521], ["O", 0.7197, 0.0615, 0.928], ["Si", 0.5289, 0.6486, 0.6215], ["Si", 0.4205, 0.6558, 0.5403], ["Si", 0.3956, 0.2269, 0.9464], ["Al", 0.2803, 0.4514, 0.9073], ["Al", 0.3786, 0.2748, 0.7065], ["O", 0.3478, 0.9486, 0.575], ["O", 0.5048, 0.2042, 0.5312], ["Al", 0.9351, 0.0671, 0.6497], ["Al", 0.1499, 0.0809, 0.71], ["Al", 0.2352, 0.4843, 0.574], ["O", 0.7435, 0.4889, 0.5378], ["O", 0.2719, 0.1939, 0.6326], ["Al", 0.1541, 0.2536, 0.9398], ["O", 0.2409, 0.1518, 0.8156], ["O", 0.6397, 0.4687, 0.7685], ["Al", 0.9134, 0.4724, 0.8524], ["Al", 0.03, 0.8462, 0.9446], ["O", 0.0833, 0.1043, 0.6605], ["Al", 0.7598, 0.9482, 0.6981], ["Al", 0.0211, 0.8428, 0.6108], ["O", 0.1807, 0.4049, 0.9433], ["O", 0.5341, 0.6046, 0.5219], ["Al", 0.7512, 0.4983, 0.5925], ["O", 0.9525, 0.4323, 0.4883], ["O", 0.7187, 0.3058, 0.4866], ["O", 0.2717, 0.1086, 0.533], ["O", 0.1106, 0.0883, 0.4652], ["O", 0.9852, 0.8461, 0.8952], ["O", 0.0909, 0.3075, 0.6266], ["Al", 0.8907, 0.2322, 0.8155], ["O", 0.448, 0.5672, 0.6492], ["Al", 0.9021, 0.717, 0.7326], ["Al", 0.1066, 0.1159, 0.5204], ["O", 0.4311, 0.5695, 0.7732], ["O", 0.6492, 0.2098, 0.8611], ["O", 0.1141, 0.2667, 0.5067], ["Al", 0.2908, 0.2512, 0.8593], ["O", 0.2839, 0.7746, 0.756], ["O", 0.5247, 0.6814, 0.9595], ["Al", 0.4605, 0.8808, 0.8473], ["O", 0.1015, 0.4557, 0.5516], ["O", 0.675, 0.5855, 0.456], ["O", 0.7021, 0.2452, 0.7264], ["O", 0.9064, 0.8552, 0.9779], ["Si", 0.3925, 0.1314, 0.5128], ["Al", 0.9367, 0.6144, 0.643], ["O", 0.9069, 0.3099, 0.6909], ["O", 0.9196, 0.3052, 0.5427], ["O", 0.9663, 0.4703, 0.6534], ["O", 0.8917, 0.6094, 0.6947], ["O", 0.6156, 0.5474, 0.6075], ["Al", 0.4009, 0.2649, 0.6107], ["O", 0.0332, 0.7162, 0.6343], ["O", 0.6837, 0.9514, 0.6512], ["O", 0.2721, 0.1746, 0.9606], ["O", 0.3736, 0.2109, 0.4746], ["O", 0.7773, 0.2858, 0.9274], ["O", 0.9459, 0.0792, 0.5329], ["O", 0.8917, 0.1551, 0.8661], ["O", 0.3641, 0.9745, 0.6571], ["Al", 0.0471, 0.1342, 0.8643], ["Al", 0.7919, 0.5052, 0.7877], ["O", 0.1876, 0.5824, 0.7855], ["Al", 0.1661, 0.4649, 0.8166], ["Si", 0.2248, 0.01, 0.8177], ["O", 0.6494, 0.6908, 0.8943], ["O", 0.5968, 0.1523, 0.4546], ["Al", 0.4481, 0.8957, 0.5412], ["O", 0.2468, 0.4068, 0.8566], ["Al", 0.2347, 0.3659, 0.6426], ["Si", 0.4975, 0.4516, 0.7757], ["O", 0.1602, 0.9045, 0.6123], ["O", 0.3015, 0.3567, 0.5877], ["O", 0.8622, 0.3785, 0.8141], ["Al", 0.6853, 0.549, 0.8881], ["Si", 0.8507, 0.3966, 0.9339], ["O", 0.4358, 0.941, 0.7372], ["Al", 0.5343, 0.4301, 0.642], ["O", 0.5038, 0.4037, 0.4759], ["O", 0.7681, 0.513, 0.9348], ["Si", 0.6493, 0.8632, 0.6171], ["O", 0.4431, 0.7835, 0.8914], ["O", 0.9432, 0.4179, 0.8995], ["O", 0.5373, 0.9995, 0.8694], ["O", 0.7227, 0.166, 0.563], ["O", 0.9263, 0.9398, 0.6279], ["Al", 0.308, 0.6354, 0.7575], ["O", 0.3116, 0.5762, 0.5434], ["O", 0.0402, 0.2239, 0.8213], ["O", 0.913, 0.1811, 0.6164], ["O", 0.5928, 0.7548, 0.6412], ["O", 0.0263, 0.2157, 0.9591], ["Al", 0.2057, 0.9867, 0.57], ["O", 0.7752, 0.706, 0.5148], ["O", 0.4558, 0.3597, 0.7418], ["O", 0.2951, 0.7446, 0.6569], ["O", 0.8875, 0.3983, 0.9821], ["O", 0.4813, 0.1353, 0.6045], ["Al", 0.182, 0.444, 0.7304], ["Al", 0.1362, 0.2212, 0.7809], ["Al", 0.6047, 0.1389, 0.7378], ["O", 0.3603, 0.3158, 0.9093], ["O", 0.0396, 0.4698, 0.7299], ["O", 0.5459, 0.8515, 0.8076], ["O", 0.8883, 0.6279, 0.7783], ["Al", 0.2999, 0.6036, 0.6626], ["O", 0.1147, 0.9641, 0.9505], ["Al", 0.8336, 0.7348, 0.5638], ["Si", 0.0927, 0.8443, 0.8658], ["Si", 0.5605, 0.7572, 0.9208], ["O", 0.7811, 0.5441, 0.8463], ["O", 0.8197, 0.4473, 0.7363], ["Al", 0.3969, 0.0407, 0.7047], ["O", 0.4911, 0.1593, 0.7036], ["O", 0.5416, 0.3347, 0.5988], ["O", 0.6594, 0.9972, 0.7334], ["O", 0.4106, 0.3422, 0.6574], ["O", 0.1245, 0.6013, 0.4675], ["O", 0.2683, 0.5596, 0.7124], ["O", 0.4806, 0.1222, 0.9382], ["Al", 0.0426, 0.6565, 0.7943], ["O", 0.7359, 0.8229, 0.5841], ["O", 0.8241, 0.8289, 0.7158], ["Si", 0.037, 0.3682, 0.524], ["O", 0.1204, 0.955, 0.5283], ["O", 0.8492, 0.1616, 0.7747], ["O", 0.2244, 0.5143, 0.6286], ["Si", 0.1382, 0.1776, 0.6231], ["O", 0.5551, 0.0952, 0.787], ["O", 0.2874, 0.1386, 0.716], ["O", 0.5875, 0.4408, 0.8909], ["O", 0.9583, 0.8171, 0.5598], ["Al", 0.928, 0.3287, 0.6362], ["Al", 0.6721, 0.594, 0.5084], ["Al", 0.5509, 0.9412, 0.7674], ["O", 0.4908, 0.3976, 0.8192], ["O", 0.3376, 0.8249, 0.9668], ["Al", 0.5923, 0.2084, 0.5773], ["O", 0.2025, 0.8043, 0.8915], ["O", 0.0773, 0.7099, 0.9714], ["O", 0.0672, 0.1659, 0.7401], ["O", 0.1675, 0.9293, 0.7004], ["O", 0.4544, 0.7009, 0.5853], ["Al", 0.5427, 0.1196, 0.8377], ["O", 0.037, 0.5294, 0.8318], ["O", 0.4358, 0.2137, 0.8527], ["O", 0.4462, 0.3154, 0.9787]]}, "definitions": "The barrier for holes is the channel's valence edge less the insulator's, and that for electrons is the insulator's conduction edge less the channel's. By our own rule, the glass's valence edge passes over one filled level for every 20 anions, which in oxides usually puts it 0.2 to 0.7 eV under the highest, and with nitrogen can put it further. Its conduction edge passes over up to as many empty levels that are spread over fewer than ten atoms.", "run_times": ["r²SCAN and HSE06 on the channel's crystal in our DFT code (8 atoms): 279 s on 16 vCPUs (AMD EPYC).", "melt, quench and vibrations of the glass with PET-MAD, 6 runs (117 atoms): 1,820 to 1,961 s each on 4 vCPUs (AMD EPYC).", "r²SCAN relaxation of the glass in our DFT code, 6 runs (117 atoms): 81 to 266 s each on 16 vCPUs (AMD EPYC).", "levels of the glass in our DFT code, once with HSE06 and twice with dielectric-dependent PBE0, 6 runs (117 atoms): 115 to 319 s each on 16 vCPUs (AMD EPYC).", "melt and quench of the insulator on the channel with PET-MAD, 10 runs (269 atoms): 1,323 to 1,539 s each on 16 vCPUs (AMD EPYC).", "r²SCAN relaxation of the stack in our DFT code, 10 runs (269 atoms): 243 to 863 s each on 16 vCPUs (AMD EPYC, Intel Xeon)."]}